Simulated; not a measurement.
{"formula": "MgSb2Te4", "space_group": "R-3m", "property": "relaxed structure and formation energy", "method": {"name": "r²SCAN+rVV10", "program": "dft", "known_error": "On layered crystals in our tests, it missed measured formation enthalpies by 0.08 eV per atom and volumes by 1.9% on average. Its competing phases and elements may have used one too. Put on one zero, their energies agreed within 0.13 meV per atom in nine of ten, but about one magnetic run in fifty ended in another state."}, "notes": ["A learned potential took the relaxation's first steps, and DFT finished it. No distortion of lower symmetry was looked for, except any that an order of spins or orbitals brings, so the crystal may be unstable against one.", "The values with spin–orbit coupling rest on a further run, with no atom moved. All the others leave it out.", "The hull is built from a list of measured and predicted phases of these elements, in the same method. Most of those were relaxed by a learned potential and then loosely by DFT, which in a few left the potential's cell as it was.", "A label such as Te1 counts that element's sites, in the structure's order.", "The formation energy is relative to hcp Mg, rhombohedral Sb and trigonal Te.", "Our list of phases has no other structure of this formula, so none was compared.", "Its two gaps alone don't show whether spin–orbit coupling has inverted the bands.", "Without spin–orbit coupling, a narrow gap in r²SCAN+rVV10 of a compound of Sb, Te, Hg or Tl can be too wide as well as too narrow.", "With spin–orbit coupling a gap in r²SCAN+rVV10 is usually too narrow, unless the bands are inverted, so it needn't be nearer the real one than the gap without."], "caution": "Some of these results are doubtful; see the notes after them.", "structure": {"cell": {"a": 4.28, "c": 41.26}, "sites": [["Mg", "3a", 0, 0, 0], ["Sb", "6c", 0, 0, 0.4224], ["Te", "6c", 0, 0, 0.1295], ["Te", "6c", 0, 0, 0.2936]], "relaxed_in": "r²SCAN+rVV10", "before_relaxation": {"source": "a calculated one from the Alexandria database", "space_group": "R-3m", "cell": {"a": 4.327, "c": 42.02}, "sites": [["Mg", "3a", 0, 0, 0], ["Sb", "6c", 0, 0, 0.4212], ["Te", "6c", 0, 0, 0.1278], ["Te", "6c", 0, 0, 0.2941]]}}, "values": {"formation_energy_eV_per_atom": -0.371, "energy_above_hull_meV_per_atom": 14, "cohesive_energy_eV_per_atom": 2.86, "band_gap_eV": 0.61, "gap_is_direct": true, "least_direct_gap_eV": 0.61, "density_g_per_cm3": 5.92, "volume_Å3_per_atom": 31.17, "magnetic_order": "none", "formation_energy_with_spin_orbit_eV_per_atom": -0.362, "band_gap_with_spin_orbit_eV": 0.34, "least_direct_gap_with_spin_orbit_eV": 0.34, "dimensions_of_bonding": 2, "is_polar": false, "nearest_neighbours_Å": {"Mg–Te": 2.97, "Sb–Te": 2.98}, "neighbours": {"Mg": "6 Te at 2.97 Å [MgTe₆ octahedron]", "Sb": "6 Te (3 at 2.98 and 3 at 3.20 Å) [SbTe₆ octahedron, angles 84 to 92°]", "Te1": "3 Sb at 2.98 Å", "Te2": "3 Mg at 2.97 Å and 3 Sb at 3.20 Å"}, "lowest_mixture_of_other_formulas": [{"formula": "Sb2Te3", "space_group": "R-3m", "share_of_atoms": 0.714, "formation_energy_eV_per_atom": -0.128, "structure_is_from": "the Materials Project"}, {"formula": "MgTe", "space_group": "P6_3mc", "share_of_atoms": 0.286, "formation_energy_eV_per_atom": -1.029, "structure_is_from": "the Materials Project"}], "energy_above_that_mixture_meV_per_atom": 14}, "notes_on_the_results": {"notes": ["With a gap as narrow as this crystal's, r²SCAN+rVV10 can put the wrong valley lowest, as it does in Ge.", "Through its 6 Te, Mg shares edges with 6 Mg and 6 Sb, and corners with 6 Sb. Through its 6 Te, Sb shares edges with 3 Mg and 6 Sb, and corners with 3 Mg.", "The strongest bonds, judged by their lengths, form layers, and the shortest contact between those is Te–Te at 3.94 Å.", "The relaxed crystal is itself among the listed phases, one from Alexandria.", "No moments survive from a start with parallel spins.", "The band gap is direct, at Γ."]}, "run_times": {"relaxation_and_ground_state": ["The learned potential PET-MAD, first guess at the structure, which DFT may not use (7 atoms): 9 s on 4 vCPUs (AMD EPYC).", "r²SCAN+rVV10 single point, 2 runs (7 atoms): 4 s (49 k-points, spin-polarised) and 8 s (64 k-points) on 4 vCPUs (AMD EPYC).", "r²SCAN+rVV10 relaxation (7 atoms, 100 k-points, 6 steps): 8 s on 4 vCPUs (AMD EPYC).", "r²SCAN+rVV10 relaxation (7 atoms, 196 k-points, 5 steps): 6 s on 16 vCPUs (AMD EPYC).", "r²SCAN+rVV10 single point with band energies (7 atoms, 121 k-points, bands at 88 k-points): 7 s on 16 vCPUs (AMD EPYC).", "r²SCAN+rVV10 single point with band energies, 2 runs (7 atoms, 121 k-points): 11 s (bands at 33 k-points) and 11 s (bands at 19 k-points) on 4 vCPUs (AMD EPYC).", "r²SCAN+rVV10+SOC single point with band energies, 2 runs (7 atoms, 64 k-points): 6 s (bands at 10 k-points) and 9 s (with a search for the band edges over many further k-points) on 16 vCPUs (AMD EPYC).", "Together these used 11 vCPU-minutes."]}}